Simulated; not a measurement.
{"formula": "Sr2RhAuIn4", "space_group": "Amm2", "property": "electric field gradients and quadrupole couplings", "method": {"name": "r²SCAN", "program": "dft", "known_error": "These runs use's own PAW data, which differ from the ground state's."}, "notes": ["The gradients are for atoms at rest. Vzz is the tensor's principal value of largest size. A coupling is the size of eQVzz/h, for the isotope's tabulated quadrupole moment Q (Stone, IAEA, INDC(NDS)-0833, 2021). A site's number counts its element's sites in the structure's order.", "Spin–orbit coupling is left out, which can move the gradients at and beside Au and In. In our tests it moved some heavy elements' by next to nothing, and Bi's in Bi₂Se₃ by over half."], "caution": "Some of these results are doubtful; see the notes after them.", "structure": {"cell": {"a": 7.982, "b": 4.512, "c": 11.101}, "sites": [["Sr", "2a", 0, 0, 0], ["Sr", "2b", 0.5, 0, 0.1197], ["Rh", "2a", 0, 0, 0.2756], ["Au", "2b", 0.5, 0, 0.8361], ["In", "4c", 0.1884, 0, 0.7116], ["In", "4c", 0.2954, 0, 0.4057]], "relaxed_in": "r²SCAN", "starting_structure": "a calculated one from the Open Quantum Materials Database"}, "values": {"sites": {"Sr1": {"Vzz_1e21_V_per_m2": 6.09, "asymmetry": 0.82, "isotope": "87Sr", "quadrupole_coupling_size_MHz": 44.9, "highest_NQR_line_MHz": 7.06}, "Sr2": {"Vzz_1e21_V_per_m2": 5.39, "asymmetry": 0.67, "isotope": "87Sr", "quadrupole_coupling_size_MHz": 39.8, "highest_NQR_line_MHz": 6.38}, "Rh": {"Vzz_1e21_V_per_m2": 4.79, "asymmetry": 0.29}, "Au": {"Vzz_1e21_V_per_m2": 12.5, "asymmetry": 0.58, "Vzz_axis": "along c (towards a neighbouring Sr)", "isotope": "197Au", "quadrupole_coupling_size_MHz": 165, "highest_NQR_line_MHz": 86.9}, "In1": {"Vzz_1e21_V_per_m2": 11.5, "asymmetry": 0.37, "isotope": "115In", "quadrupole_coupling_size_MHz": 215, "highest_NQR_line_MHz": 35.5}, "In2": {"Vzz_1e21_V_per_m2": -7.67, "asymmetry": 0.88, "isotope": "115In", "quadrupole_coupling_size_MHz": 143, "highest_NQR_line_MHz": 22.3}}}, "ground_state": {"method": "r²SCAN", "program": "dft", "energy_above_hull_meV_per_atom": 17, "magnetic_order": "none"}, "notes_on_the_results": {"notes": ["By Löwdin's projections in the DFT code, Au's d orbitals hold 9.60 electrons, and dxy + dx²−y² − (dxz + dyz)/2 − dz² is −0.03, with z along the axis of Vzz. These counts move charge from anions to cations, so they compare only between sites with like neighbours, and to about 0.03 electron. A positive imbalance makes Vzz more positive, but uneven p orbitals, which aren't counted, often outweigh it.", "The gradient at Au is less sure than the known error says. Those of linear gold(I) were 11 to 38% too small, and those of square-planar gold(III) up to 1.9 mm/s off, most of all where the measured one is near zero.", "At Sr1, Sr2, Rh, In1 and In2, a coarser mesh of k-points may change the gradient by up to a quarter, or by 0.04 × 10²¹ V/m² where it is small.", "Where the asymmetry is near 1, Vzz's sign and axis say little."]}, "run_times": {"this_property": ["r²SCAN single point with electric field gradients (8 atoms, 2,160 k-points): 3.5 min on 4 vCPUs (Intel Xeon).", "r²SCAN single point with electric field gradients on a coarser k-mesh as a check (8 atoms, 960 k-points): 64 s on 4 vCPUs (Intel Xeon).", "r²SCAN single point (8 atoms, 480 k-points): 29 s on 4 vCPUs (AMD EPYC).", "Together these used 20 vCPU-minutes."]}}